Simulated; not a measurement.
{"formula": "MgCO3", "space_group": "Pnma", "property": "refractive index and optical absorption", "method": {"name": "r²SCAN by independent particles, moved to HSE06's gap, without excitons, local fields, phonons or spin–orbit coupling", "program": "dft", "known_error": "In our tests on 54 crystals with direct gaps over 1.2 eV, it missed the refractive index measured below the gap by 3% on average, while Abbe numbers were about a quarter too high, and absorption near the edge was often only half the measured."}, "notes": ["Local fields, which are strong in a molecule or a molecular ion, would lower the index most along its bonds, and can halve the birefringence, though they hardly changed a carbonate's.", "The onsets share the error of HSE06's gap. In our tests on 19 crystals other than halides to which it gave over 6 eV, HSE06 missed the measured gap, mostly an edge of absorption, by 0.65 eV on average, and was usually too narrow.", "Coordinates of k are in the reciprocal axes of the conventional cell.", "The remaining notes are on the crystal's structure and ground state.", "The gap in r²SCAN is typically 20 to 30% too narrow, by our tests."], "values": {"refractive_index_at_long_wavelengths": 1.62, "electronic_permittivity": 2.63, "refractive_index_at_589_nm": 1.63, "refractive_index_at_589_nm_by_polarisation": {"along a": 1.54, "along b": 1.68, "along c": 1.67}, "birefringence_at_long_wavelengths": 0.128, "birefringence_at_589_nm": 0.133, "abbe_number": 74, "onset_of_direct_absorption_at_1_per_μm_eV": 7.58, "onset_above_band_gap_eV": 0.84, "onset_of_direct_absorption_at_10_per_μm_eV": 8.35, "direct_absorption_at_589_nm_per_μm": 0, "efficiency_of_an_ideal_solar_cell_0.5_μm_thick_by_direct_absorption_percent": 0.0}, "measured": ["Measured on MgCO3 (trigonal): refractive index 1.7 (at 589 nm, higher of two listed values).", "Measured on MgCO3 (trigonal, R-3c): refractive index 1.7 (at 589 nm, in the basal plane, 293 K).", "Measured on MgCO3 (R-3c): refractive index 1.509 (at 589 nm, along c).", "Measured on MgCO3 (trigonal, R-3c): refractive index 1.717 (at 589 nm, in the basal plane, 298 K).", "Measured on MgCO3 (magnesite, R-3c): refractive index 1.509 (at 589 nm, along c).", "Measured on MgCO3 (trigonal, R-3c): refractive index 1.515 (at 589 nm, along c, 298 K).", "Measured on MgCO3 (magnesite, R-3c): size of the birefringence 0.202 (single crystal, at 589 nm).", "Measured on MgCO3 (magnesite, R-3c): size of the birefringence 0.208 (single crystal)."], "structure": {"cell": {"a": 5.844, "b": 7.561, "c": 4.339}, "sites": [["Mg", "4a", 0, 0, 0], ["C", "4c", 0.1344, 0.25, 0.4964], ["O", "4c", 0.0481, 0.25, 0.2262], ["O", "8d", 0.1829, 0.1031, 0.6317]], "relaxed_in": "r²SCAN", "starting_structure": "a calculated one from the Alexandria database"}, "ground_state": {"method": "r²SCAN", "program": "dft", "energy_above_hull_meV_per_atom": 41, "magnetic_order": "none"}, "notes_on_the_results": {"notes": ["Every transition is moved up by 1.34 eV, which makes the least direct gap 6.77 eV, as in HSE06. The band gap in HSE06 is 6.74 eV, and without phonons nothing is absorbed between the two.", "The transition across r²SCAN's least direct gap, at a point near k = (0, 0, 0.4), is forbidden or nearly so: its Kane energy 2|p|²/m is under 0.01 eV. The first transition at that point whose mean Kane energy is 1 eV or more lies 1.75 eV higher.", "Direct absorption that is under 1 per μm, but can still matter in a thick piece, begins at the least direct gap of 6.77 eV.", "Some polarisation reaches 1 per μm at 7.41 eV, and at 8.17 eV all of them do, a spread of 0.75 eV. By axis, it is first reached at 8.17 eV along a, 7.41 eV along b and 7.79 eV along c.", "Up to 14 eV, the mean ε₂, smoothed by 0.1 eV, has peaks of 4.0 at 9.3 eV and 1.5 at 12.7 eV.", "The remaining notes are on the crystal's structure and ground state.", "The crystal lies 41 meV per atom above another structure of this formula, a measured one (COD 9000971) in space group R-3c."]}, "run_times": {"this_property": ["HSE06 single point with band energies (20 atoms, 32 k-points, bands at 3 k-points): 14 s on 16 vCPUs (AMD EPYC).", "r²SCAN single point with independent-particle optics (20 atoms, 90 k-points, 45-point k-mesh for the optics, 112 bands, k·p interpolation between the k-points): 22 s on 4 vCPUs (AMD EPYC).", "r²SCAN single point with independent-particle optics (20 atoms, 90 k-points, 1 k-point for the optics, 33 empty bands): 12 s on 4 vCPUs (AMD EPYC).", "Together these used 6.0 vCPU-minutes."]}}